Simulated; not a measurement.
{"material": "amorphous Si₇₈Al₂₂ oxynitride with 62% N", "family": "silicate glasses and oxynitrides", "design": {"base": "Si", "second": "Al", "second_percent": 22, "third": null, "third_percent": 0, "fourth": null, "fourth_percent": 0, "nitrogen": 62}, "nominal_atomic_percent": {"Al": 9.01, "N": 36.62, "O": 22.44, "Si": 31.93}, "method": "One cell of this glass, which learned potentials quenched from the melt and DFT then relaxed. One cell's values scatter about the glass's. Springs kept the hot anions from pairing. So fast a quench leaves more disorder than a real glass has, and the composition may really crystallise or unmix. VASP then calculated the cells in r²SCAN+rVV10 at one k-point, without spin. A cell counts as relaxed if no force is over 0.15 eV/Å. A learned potential proposes how the ions follow a strain or a field, and directions in which it slides are pinned. That can leave one cell's modulus a fifth too high. The moduli are Voigt's averages, an upper bound. Neighbours are counted within 1.32 times the cation's usual distance to its three nearest anions, and their means are over the cations. The mean bond length averages each kind of bond's median. The formation energy is from the elements' crystals and molecules, whose runs had their own cutoff and k-meshes, with no correction. The electrons' responses are plain r²SCAN's. The spectrum is of independent electrons on a finer mesh, with the empty bands raised by HSE06's shift. Tauc's line is fitted where α is 30,000 to 200,000 per cm, and no gap is given where it ends well below the cells' lowest transitions. The index is at 633 nm, from ε∞ in a finite field, with that spectrum's dispersion.", "check_against_measurements": {"summary": "Against measurements on dense films and bulk glasses of oxides and oxynitrides, this method's mean error, and its root-mean-square error in a change, were: density 1% low and 5% (45 cases); Young's modulus 18% low and 21% (29 cases); index 1% high and 3% (34 cases); dielectric constant κ 3% low and 37% (76 cases); Tauc gap 13% low and 23% (31 cases, and 1 with no value). Over amorphous materials of all sorts, they were 1% high and 2% for 50 bond lengths, and 1% high and 13% for 53 coordination numbers. No formation energy or thermal conductivity was compared.", "properties": {"density": {"bar": "met", "least_change_taken_as_resolved": "12%"}, "Young's modulus": {"bar": "missed, with an error in a change of 21% (23% among films), against a bar of 11% and 64% for predicting no change", "least_change_taken_as_resolved": "26%"}, "refractive index": {"bar": "missed, with an error in a change of 4.1% among films, against a bar of 3.5% and 19% for predicting no change", "least_change_taken_as_resolved": "7%"}, "dielectric constant κ": {"bar": "missed, with an error in a change of 37% (45% among films), against a bar of 15% and 90% for predicting no change", "least_change_taken_as_resolved": "45%"}, "Tauc gap": {"bar": "missed, with an error in a change of 23%, against a bar of 9% and 39% for predicting no change", "least_change_taken_as_resolved": "26%"}, "mean bond length": {"bar": "missed, with an error in a change of 2.7% among films, against a bar of 2% and 22% for predicting no change", "least_change_taken_as_resolved": "4%"}, "mean coordination number": {"bar": "missed, with an error in a change of 13% (15% among films), against a bar of 10% and 69% for predicting no change", "least_change_taken_as_resolved": "17%"}}}, "atoms_in_the_cell": {"Al": 9, "N": 37, "O": 22, "Si": 32}, "density_g_per_cm3": 3.095, "youngs_modulus_gpa": 205.886, "mean_coordination": 4.122, "mean_bond_length_angstrom": 1.748, "formation_energy_ev_per_atom": -1.752, "static_dielectric_constant": 9.243, "refractive_index": 1.911, "tauc_gap_ev": 5.095, "bulk_modulus_gpa": 137.26, "shear_modulus_gpa": 82.354, "electronic_dielectric_constant": 3.568, "hse06_gap_between_levels_at_gamma_ev": 4.668, "failures": [], "structure_from_the_learned_potential": {"cubic_cell_side_angstrom": 10.274, "positions_angstrom": {"Al": [[2.277, 3.775, 4.457], [2.115, 9.082, 1.976], [7.008, 1.291, 9.651], [4.678, 7.538, 7.61], [0.331, 5.128, 3.122], [1.15, 1.655, 6.124], [9.146, 7.369, 8.006], [5.875, 4.997, 1.453], [5.551, 9.933, 5.981]], "N": [[5.775, 3.33, 2.165], [1.147, 10.063, 6.227], [5.407, 7.298, 9.268], [5.842, 7.979, 6.077], [6.426, 4.883, 9.969], [8.0, 8.927, 2.223], [9.249, 4.29, 6.58], [0.447, 3.017, 1.868], [3.871, 0.191, 5.466], [3.407, 3.267, 0.984], [9.487, 0.523, 3.454], [4.369, 6.121, 1.394], [6.692, 5.331, 5.299], [1.565, 4.831, 7.75], [2.708, 6.967, 9.33], [5.455, 2.265, 9.442], [3.494, 9.015, 7.737], [2.191, 4.816, 2.779], [1.23, 5.587, 4.894], [7.674, 6.281, 7.854], [8.052, 2.117, 0.78], [6.695, 1.034, 3.008], [2.762, 2.806, 6.2], [0.004, 6.736, 9.365], [3.498, 8.824, 0.468], [8.17, 2.014, 5.619], [7.094, 9.753, 4.739], [4.14, 1.028, 1.2], [0.226, 8.782, 1.337], [0.143, 8.326, 4.246], [3.521, 2.533, 3.766], [0.541, 2.653, 4.547], [6.641, 3.688, 7.446], [7.978, 7.335, 0.085], [2.379, 7.514, 2.919], [8.753, 8.783, 6.726], [6.333, 9.916, 0.128]], "O": [[0.187, 7.028, 6.764], [4.129, 4.276, 8.407], [9.07, 4.892, 4.108], [1.65, 0.425, 2.675], [1.184, 9.403, 9.186], [8.032, 7.3, 4.484], [9.898, 6.15, 1.911], [4.387, 6.049, 4.068], [5.55, 2.221, 5.614], [2.74, 2.232, 8.88], [0.283, 1.184, 0.157], [0.331, 2.158, 7.506], [8.101, 1.898, 8.248], [6.332, 0.562, 7.265], [8.333, 2.808, 3.371], [1.495, 4.85, 0.16], [9.683, 3.544, 9.495], [4.297, 6.085, 6.685], [7.054, 5.762, 2.518], [2.526, 7.965, 5.542], [8.793, 9.704, 9.774], [5.245, 9.069, 2.451]], "Si": [[6.818, 2.06, 6.764], [1.577, 7.329, 4.394], [4.107, 7.084, 0.065], [9.635, 7.033, 0.615], [9.659, 2.526, 0.518], [0.551, 5.421, 6.485], [9.352, 2.951, 8.015], [2.636, 8.688, 9.146], [3.391, 6.159, 2.75], [6.653, 9.633, 3.036], [1.451, 5.844, 9.18], [7.656, 8.958, 0.504], [5.672, 3.832, 8.856], [1.943, 3.898, 1.353], [5.243, 6.314, 5.434], [3.893, 2.111, 10.085], [4.295, 2.471, 2.249], [9.603, 9.161, 2.877], [7.511, 8.326, 5.64], [2.806, 3.528, 7.808], [7.176, 2.425, 2.185], [0.059, 9.897, 10.235], [4.01, 1.896, 5.264], [2.756, 9.443, 6.241], [6.864, 6.4, 9.374], [10.242, 8.868, 5.906], [7.959, 1.052, 4.202], [7.502, 4.977, 6.805], [7.65, 5.811, 3.964], [4.871, 9.818, 0.991], [0.548, 1.581, 3.076], [9.106, 3.293, 4.876]]}}, "structure_relaxed_by_dft": {"cubic_cell_side_angstrom": 10.258, "positions_angstrom": {"Al": [[2.283, 3.776, 4.449], [2.108, 9.066, 1.97], [7.003, 1.272, 9.637], [4.669, 7.534, 7.592], [0.335, 5.116, 3.113], [1.148, 1.649, 6.112], [9.13, 7.366, 7.992], [5.88, 5.001, 1.448], [5.542, 9.926, 5.969]], "N": [[5.769, 3.344, 2.18], [1.141, 10.051, 6.21], [5.401, 7.29, 9.246], [5.825, 7.964, 6.061], [6.419, 4.875, 9.95], [7.982, 8.922, 2.221], [9.238, 4.285, 6.568], [0.438, 3.021, 1.869], [3.865, 0.187, 5.449], [3.406, 3.264, 0.977], [9.477, 0.518, 3.459], [4.371, 6.11, 1.391], [6.677, 5.316, 5.284], [1.558, 4.818, 7.734], [2.693, 6.957, 9.323], [5.449, 2.249, 9.414], [3.479, 9.0, 7.721], [2.196, 4.801, 2.771], [1.229, 5.573, 4.884], [7.662, 6.279, 7.832], [8.037, 2.106, 0.781], [6.68, 1.036, 3.005], [2.76, 2.805, 6.187], [10.254, 6.722, 9.342], [3.484, 8.813, 0.47], [8.154, 2.016, 5.608], [7.081, 9.741, 4.736], [4.146, 1.032, 1.203], [0.218, 8.766, 1.329], [0.138, 8.311, 4.241], [3.522, 2.532, 3.763], [0.545, 2.659, 4.537], [6.64, 3.681, 7.438], [7.962, 7.317, 0.092], [2.372, 7.499, 2.903], [8.739, 8.769, 6.724], [6.313, 9.892, 0.128]], "O": [[0.203, 7.027, 6.757], [4.116, 4.263, 8.404], [9.059, 4.888, 4.102], [1.647, 0.425, 2.657], [1.176, 9.392, 9.166], [8.015, 7.294, 4.484], [9.89, 6.14, 1.907], [4.379, 6.042, 4.063], [5.545, 2.197, 5.629], [2.739, 2.213, 8.864], [0.279, 1.192, 0.145], [0.341, 2.16, 7.498], [8.092, 1.887, 8.232], [6.333, 0.536, 7.268], [8.326, 2.803, 3.361], [1.494, 4.832, 0.149], [9.657, 3.55, 9.479], [4.29, 6.069, 6.685], [7.058, 5.768, 2.506], [2.519, 7.951, 5.529], [8.767, 9.701, 9.767], [5.228, 9.047, 2.453]], "Si": [[6.823, 2.044, 6.772], [1.572, 7.313, 4.381], [4.103, 7.067, 0.06], [9.623, 7.022, 0.61], [9.64, 2.53, 0.519], [0.554, 5.418, 6.47], [9.341, 2.955, 7.996], [2.626, 8.675, 9.128], [3.386, 6.146, 2.741], [6.636, 9.619, 3.035], [1.442, 5.832, 9.16], [7.635, 8.937, 0.507], [5.663, 3.821, 8.841], [1.941, 3.888, 1.347], [5.236, 6.301, 5.428], [3.893, 2.109, 10.069], [4.297, 2.474, 2.247], [9.585, 9.141, 2.877], [7.497, 8.319, 5.645], [2.793, 3.515, 7.797], [7.163, 2.43, 2.186], [0.054, 9.889, 10.216], [4.007, 1.891, 5.257], [2.746, 9.431, 6.227], [6.855, 6.391, 9.351], [10.226, 8.845, 5.904], [7.945, 1.047, 4.198], [7.491, 4.968, 6.791], [7.639, 5.805, 3.96], [4.857, 9.799, 0.995], [0.542, 1.58, 3.073], [9.095, 3.286, 4.865]]}}, "run_times": ["melt and quench on the learned potential PET-MAD-S 1.6 (with VASP's single points, to correct its pressure), 6 runs (98 to 103 atoms): 5,755 to 8,914 s each on 4 vCPUs (AMD EPYC).", "r²SCAN+rVV10 relaxation in VASP, 6 runs (98 to 103 atoms): 141 to 464 s each on 16 vCPUs (AMD EPYC, Intel Xeon).", "r²SCAN response to a field in VASP, 4 runs (100 to 103 atoms): 812 to 1,146 s each on 16 vCPUs (AMD EPYC).", "r²SCAN+rVV10 force constants in VASP, 4 runs (100 to 103 atoms): 398 to 527 s each on 16 vCPUs (AMD EPYC, Intel Xeon).", "r²SCAN+rVV10 elastic constants in VASP, 6 runs (98 to 103 atoms): 512 to 840 s each on 16 vCPUs (AMD EPYC, Intel Xeon).", "HSE06 levels in VASP, 4 runs (100 to 103 atoms): 141 to 181 s each on 16 vCPUs (AMD EPYC).", "r²SCAN optical spectrum in VASP, 4 runs (100 to 103 atoms): 244 to 407 s each on 16 vCPUs (AMD EPYC, Intel Xeon)."]}